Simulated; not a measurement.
{"formula": "Sr4Zr3TiO12", "space_group": "P-1", "property": "orbital make-up of the electronic states", "method": {"name": "r²SCAN, with Löwdin's projections of the states", "program": "our DFT code", "known_error": "In our tests on 61 crystals, our DFT code and VASP agreed within 0.05 eV on a centre and 1 point on a share nine times in ten, but another choice of orbitals often changes a share by 10 to 60% of itself, and typically moves a centre by 0.1 eV, or by 0.3 for an early metal's d and 0.7 for a metal's p."}, "notes": ["Our DFT code projects the states on free atoms' orbitals, made orthogonal by Löwdin's method, and our own script averages over energy, so counts and shares are approximate.", "A shell's centre is the mean energy of the middle 80% of its filled states, over all its element's atoms, and its marks are the means around their 10% and 90% points. Its count includes its share of the bonds, so a formally empty shell has one too.", "What a shell has below the lowest energy that is counted, as in the 2s bands of N, O and F, is left out, so its count can be short.", "Energies are from the valence-band top, and states are counted down to −12 eV. A shell may have gaps between its marks, so its centre is a mean and needn't be a level. Weight in a distant band can pull a mark far out, and the centre too.", "The shares of the highest filled and the lowest empty state are means over any states that are degenerate with them. Those within 0.3 eV can differ, since a flatter band nearby can outweigh that state.", "The rest of the states lies in shells that aren't named, such as most elements' outer s, or in no orbital, as between the atoms. Most metals' empty p shells aren't projected on, so their neighbours' counts and shares take in part of that weight.", "The empty d shell of Sr is projected on for the shares, and not for the counts.", "The d shell of Sr is wide enough to take in part of the neighbours' states, so its weight in the filled states can be too high.", "The remaining notes are on the crystal's structure and ground state.", "In a wide-gap oxide of Ti, V, Nb, Ta, Mo or W, the gap in r²SCAN is typically 0 to 15% below the measured edge of absorption, by our tests."], "structure": {"cell": {"a": 5.736, "b": 5.742, "c": 8.138, "alpha": 89.94, "beta": 89.97, "gamma": 89.94}, "sites": [["Sr", "2i", 0.0022, 0.4805, 0.7416], ["Sr", "2i", 0.4975, 0.9778, 0.7421], ["Zr", "1a", 0, 0, 0], ["Zr", "1b", 0, 0, 0.5], ["Zr", "1e", 0.5, 0.5, 0], ["Ti", "1h", 0.5, 0.5, 0.5], ["O", "2i", 0.0636, 0.9849, 0.2511], ["O", "2i", 0.2023, 0.7017, 0.9663], ["O", "2i", 0.2417, 0.7264, 0.5309], ["O", "2i", 0.2735, 0.241, 0.5287], ["O", "2i", 0.2985, 0.2022, 0.9694], ["O", "2i", 0.4424, 0.4916, 0.2592]], "relaxed_in": "r²SCAN", "starting_structure": "a calculated one from the Materials Project"}, "values": {"filled_shells": {"Zr 4d": {"electrons_per_atom": 1.8, "centre_eV": -2.78, "lower_mark_eV": -3.7, "upper_mark_eV": -1.4}, "Ti 3d": {"electrons_per_atom": 1.9, "centre_eV": -2.78, "lower_mark_eV": -3.6, "upper_mark_eV": -1.6}, "O 2p": {"electrons_per_atom": 5.1, "centre_eV": -1.71, "lower_mark_eV": -3.4, "upper_mark_eV": -0.4}}, "shares_within_0.3_eV_of_the_valence_band_top_percent": {"O 2p": 95, "Sr 4d": 2, "the rest": 2}, "shares_within_0.3_eV_of_the_conduction_band_bottom_percent": {"Ti 3d": 70, "Zr 4d": 21, "O 2p": 5, "Sr 4d": 3, "the rest": 1}, "shares_of_the_highest_filled_state_percent": {"O 2p": 96, "Sr 4d": 2, "the rest": 1}, "shares_of_the_lowest_empty_state_percent": {"Ti 3d": 69, "Zr 4d": 25, "Sr 4d": 3, "O 2p": 2, "the rest": 1}}, "ground_state": {"method": "r²SCAN", "program": "our DFT code", "energy_above_hull_meV_per_atom": 14, "magnetic_order": "none"}, "run_times": {"this_property": ["Our DFT code, r²SCAN single point with density of states, 2 runs (20 atoms, 75 k-points, 700-point k-mesh for the density of states): 66 to 73 s each on 16 vCPUs (AMD EPYC).", "Of these, the runs added for the analysis of the shells (methods run: r²SCAN) used 18 vCPU-minutes.", "Of these, the runs added for the analysis of the band edges (methods run: r²SCAN) used 19 vCPU-minutes.", "A calculation may also rest on runs that weren't added for it."]}}